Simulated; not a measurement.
{"formula": "Sm2BiO2", "space_group": "I4/mmm", "property": "Bader charges", "method": {"name": "r²SCAN, with Bader's analysis of the density", "program": "our DFT code", "known_error": "In our tests on ten compounds of lanthanides with 4f in the core, our DFT code's charge on the lanthanide was 0.03 to 0.08 e higher than VASP's, and no other element's differed by more."}, "notes": ["A Bader charge is not an oxidation state: in a salt it's usually smaller, and in an alloy it also counts how the atoms share the space.", "Our own script averages the atoms' charges, and gives any maximum of the density on a bond between two like atoms of a non-metal or metalloid to those atoms.", "Electrons between the atoms, as in an electride, count as an atom's unless the density has a maximum there.", "The values leave out spin–orbit coupling.", "The remaining notes are on the crystal's structure and ground state.", "Sm is calculated as trivalent, with its 4f electrons held in the core, so their moment and levels are left out. Its PAW file is pslibrary's, regenerated with an added f projector that was set by agreement with VASP.", "The ground state's values with spin–orbit coupling are our DFT code's without it, plus the changes that VASP finds in r²SCAN, since our DFT code can't add it with our PAW files that hold 4f electrons in the core."], "values": {"mean_charges_e": {"Sm": 2.01, "Bi": -1.23, "O": -1.4}, "mean_basin_volumes_Å3": {"Sm": 17.6, "Bi": 45.5, "O": 13.3}}, "structure": {"cell": {"a": 3.95, "c": 13.775}, "sites": [["Sm", "4e", 0, 0, 0.3337], ["Bi", "2a", 0, 0, 0], ["O", "4d", 0, 0.5, 0.25]], "relaxed_in": "r²SCAN", "starting_structure": "a calculated one from the Materials Project"}, "ground_state": {"method": "r²SCAN", "program": "our DFT code", "energy_above_hull_meV_per_atom": 0, "magnetic_order_without_4f_moments": "none"}, "run_times": {"this_property": ["Our DFT code, r²SCAN single point with Bader charges (5 atoms, 800 k-points): 11 s on 4 vCPUs (AMD EPYC)."]}}